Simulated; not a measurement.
{"formula": "Zr6AlC4", "space_group": "Cmcm", "property": "optical response and colour of a metal", "method": {"name": "r²SCAN", "program": "dft", "known_error": "In our tests on 21 metals, its reflectance near 633 nm missed the measured one by 4 percentage points in the median, but by 19 to 28 in copper, TiN and AuAl₂, and in an earlier test by 38 in VN."}, "notes": ["The spectrum is that of independent particles, without local fields or spin–orbit coupling. The free electrons' damping isn't calculated, but taken as 0.1 eV. The transitions between bands are smeared by 0.1 eV, and their lifetimes, which would smooth peaks and dips, are left out.", "A reflectance is a flat surface's at normal incidence, and the colour is that of its mirror reflection in daylight. They and ε are means over polarisations. The film is free-standing and has that mean ε, and the sunlight is AM1.5G. The sphere is far smaller than the wavelength, and a value for a range is a mean over photon energy.", "The lowest plasmon is taken as the first energy at which ε₁ rises through zero with an ε₂ under 2, or under 5 if that zero is sharp. The strongest peak of energy loss can lie far higher. Over 8 eV ε₁ often grazes zero, so the plasmon can be many eV wide, and another zero could have counted. Its energy hasn't been tested against measurement."], "values": {"unscreened_plasma_energy_of_free_electrons_eV": 2.98, "least_unscreened_plasma_energy_over_polarisations_eV": 1.94, "polarisation_of_plasmon_and_onset": "along a", "lowest_plasmon_eV": 19.12, "interband_onset_eV": null, "reflectance_percent": {"450 nm": 44, "550 nm": 45, "633 nm": 43, "650 nm": 43}, "permittivity_at_633_nm": {"ε1": 7.0, "ε2": 14}, "interband_ε2": {"0.5 eV": 33, "0.75 eV": 27, "1 eV": 23, "1.25 eV": 20, "1.5 eV": 16, "2 eV": 14, "3 eV": 13, "5 eV": 8.8}, "colour_CIELAB": {"L*": 73, "a*": -3, "b*": 0, "C*": 3}, "sunlight_absorbed_by_an_opaque_piece_percent": 52, "daylight_through_a_10_nm_film_percent": 28, "width_of_hyperbolic_range_eV": 0.0, "absorption_of_a_small_sphere_in_water_um2_per_um3": {"400 to 700 nm": 13, "700 to 1350 nm": 6.7}, "mean_interband_ε2_from_800_to_2500_nm": 24}, "structure": {"cell": {"a": 3.387, "b": 11.267, "c": 17.746}, "sites": [["Zr", "4a", 0, 0, 0], ["Zr", "4c", 0, 0.1442, 0.25], ["Zr", "8f", 0, 0.2745, 0.5779], ["Zr", "8f", 0, 0.4627, 0.1481], ["Al", "4c", 0, 0.839, 0.25], ["C", "8f", 0, 0.0889, 0.1218], ["C", "8f", 0, 0.3611, 0.0396]], "relaxed_in": "r²SCAN", "starting_structure": "a calculated one from the Alexandria database"}, "ground_state": {"method": "r²SCAN", "program": "dft", "energy_above_hull_meV_per_atom": 25, "magnetic_order": "none"}, "notes_on_the_results": {"notes": ["The free electrons' plasma energy is 2.98 eV (3.8 along a, 2.9 along b and 1.9 along c). The plasmon is given for light polarised along a, where the crystal conducts best. That polarisation's ε₁ first rises through zero at 0.99 eV, but with an ε₂ of 24 that is too damped to count as a plasmon. The lowest zero that is sharp, or has little loss, is the plasmon at 19.12 eV.", "For light polarised along a, the ε₂ of the transitions between bands is already over 1 at 0.3 eV, the lowest energy that is looked at, so no onset is given. A clear window, in which it stays under 1 just above the plasmon, is looked for only where the plasmon lies under 5 eV.", "At 633 nm, depending on the polarisation, it reflects 45% along a, 38% along b and 45% along c, a contrast of 8 points by the unrounded values.", "The absorption of a small sphere of it in water has no strong, clear peak between 0.5 and 5 eV, but rises to 49 μm² per μm³ by 5 eV. The sphere's plasmon needs ε₁ near −3.5 and a small ε₂.", "From 0.36 eV to 1.17 eV, ε₁ is negative for one polarisation and positive for another, and that is the widest of several such stretches. But to count as hyperbolic it has to be larger in size than ε₂ in both, and no such range is 0.05 eV wide. Within that stretch it comes nearest at 0.68 eV, where ε is −13 + 31i along a, −6.3 + 35i along b and 12 + 28i along c."]}, "run_times": {"this_property": ["r²SCAN single point with independent-particle optics (22 atoms, 216 k-points, 162 empty bands): 54 min on 16 vCPUs (AMD EPYC)."]}}